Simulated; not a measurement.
{"formula": "Ca3IrAg", "space_group": "Fmmm", "property": "Mössbauer parameters", "of": {"nucleus": "193Ir"}, "method": {"name": "r²SCAN", "program": "dft", "known_error": "These runs use's own PAW data, which differ from the ground state's."}, "notes": ["Spin–orbit coupling is left out, which can move the gradients at and beside Ir. In our tests it moved some heavy elements' by next to nothing, and Bi's in Bi₂Se₃ by over half."], "structure": {"cell": {"a": 6.423, "b": 9.848, "c": 16.134}, "sites": [["Ca", "8i", 0, 0, 0.1974], ["Ca", "16m", 0, 0.1865, 0.3914], ["Ir", "8f", 0.25, 0.25, 0.25], ["Ag", "8g", 0.2063, 0, 0]], "relaxed_in": "r²SCAN", "starting_structure": "a calculated one from the Alexandria database"}, "values": {"sites": {"Ir": {"isomer_shift_mm_per_s": 1.7, "quadrupole_splitting_mm_per_s": -4.73, "Vzz_1e21_V_per_m2": -29.2, "asymmetry": 0.54, "Vzz_axis": "along a"}}}, "ground_state": {"method": "r²SCAN", "program": "dft", "energy_above_hull_meV_per_atom": 35, "magnetic_order": "none"}, "notes_on_the_results": {"notes": ["The parameters are for atoms at rest. Velocities are for the γ ray of 73 keV. The splitting has the sign of eQVzz, for the ground level's tabulated quadrupole moment Q of +751 mb (Stone, IAEA, INDC(NDS)-0833, 2021).", "By Löwdin's projections in the DFT code, Ir's d orbitals hold 8.36 electrons, and dxy + dx²−y² − (dxz + dyz)/2 − dz² is +0.12, with z along the axis of Vzz. These counts move charge from anions to cations, so they compare only between sites with like neighbours, and to about 0.03 electron. A positive imbalance makes Vzz more positive, but uneven p orbitals, which aren't counted, often outweigh it.", "The isomer shift is against Ir metal, from the density at the nucleus by a straight line that is fitted to the measured shifts of 7 sites. So few sites make the known error itself unsure, and five of them are complex ions, which we calculated in salts of our own choice."]}, "run_times": {"this_property": ["r²SCAN single point with electric field gradients (10 atoms, 1,600 k-points): 2.2 min on 4 vCPUs (Intel Xeon).", "r²SCAN single point with electric field gradients on a coarser k-mesh as a check (10 atoms, 768 k-points): 3.2 min on 4 vCPUs (Intel Xeon).", "r²SCAN single point (10 atoms, 351 k-points): 39 s on 4 vCPUs (AMD EPYC).", "Together these used 24 vCPU-minutes."]}}